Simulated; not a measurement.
{"formula": "HfPd5Al", "space_group": "P4/mmm", "property": "Bader charges", "method": {"name": "r²SCAN, with Bader's analysis of the density", "program": "our DFT code", "known_error": "In our tests on over 100 crystals, our DFT code's and VASP's mean charges of an element differed by 0.01 e in the median, and by about 0.3 e at most, in perchlorates, where our DFT code's match a calculation with all the electrons."}, "notes": ["Sites are numbered by element in the order of the structure's list, and are given only where an element's atoms differ by 0.05 e or more.", "A Bader charge is not an oxidation state: in a salt it's usually smaller, and in an alloy it also counts how the atoms share the space.", "Our own script averages the atoms' charges, and gives any maximum of the density on a bond between two like atoms of a non-metal or metalloid to those atoms.", "Electrons between the atoms, as in an electride, count as an atom's unless the density has a maximum there.", "The values leave out spin–orbit coupling."], "structure": {"cell": {"a": 4.013, "c": 6.911}, "sites": [["Hf", "1a", 0, 0, 0], ["Pd", "1c", 0.5, 0.5, 0], ["Pd", "4i", 0, 0.5, 0.2839], ["Al", "1d", 0.5, 0.5, 0.5]], "relaxed_in": "r²SCAN", "starting_structure": "a calculated one from the Alexandria database"}, "values": {"mean_charges_e": {"Hf": 1.85, "Pd": -0.76, "Al": 1.97}, "charges_of_unlike_sites_e": {"Pd1": -0.55, "Pd2": -0.82}, "mean_basin_volumes_Å3": {"Hf": 12.5, "Pd": 18.6, "Al": 5.7}}, "ground_state": {"method": "r²SCAN", "program": "our DFT code", "energy_above_hull_meV_per_atom": 43, "magnetic_order": "none"}, "run_times": {"this_property": ["Our DFT code, r²SCAN single point with Bader charges (7 atoms, 720 k-points): 23 s on 4 vCPUs (AMD EPYC)."]}}